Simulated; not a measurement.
{"formula": "NaLi2CuBr4", "space_group": "I-42m", "property": "point defect", "of": {"defect": "interstitial H"}, "method": {"name": "HSE06 supercell at one k-point, with the atoms held where r²SCAN+rVV10 left them after a search in PBEsol, and corrected for its size", "program": "VASP 6.6.1, with our DFT code for the band gap and the permittivities, and pydefect 0.10.1 for the correction", "known_error": "Hydrogen's levels were 0.09 eV from measured ones on average in eight semiconductors, though in wide gaps it came out deep where a shallow state is also seen."}, "notes": ["Charges from +1 to −1 were calculated, in a supercell of 48 atoms whose images lie 11.1 Å apart. There, at one mean-value k-point, away from Γ, VASP relaxed eleven defect structures with PBEsol, and then, with r²SCAN+rVV10, the best at each charge that the defect held. A relaxation stops, often at its first step in the second functional, once it is predicted to gain under 4 meV more in the first or 8 meV in the second, and that gain is counted. One that runs out of steps may have up to 50 meV left. The size correction (after Kumagai and Oba) uses a static permittivity of 4.7.", "Only its likeliest places were calculated, so a lower one may have been missed. Only the nearest neighbours are listed, so longer bonds may be left out.", "The remaining notes are on the crystal's structure and ground state.", "r²SCAN binds monovalent Cu in halides too weakly against divalent Cu and the metal, by 0.3 to 0.5 eV for each Cu atom in our tests against measurement. So it makes the real CuCl, CuBr and CuI unstable, and halides with less Cu too stable.", "r²SCAN+rVV10 puts Cu's and Ag's filled d levels too high, so such a compound's gap is typically 1 to 2 eV too narrow, and can close."], "caution": "Some of these results are doubtful; see the notes after them.", "structure": {"cell": {"a": 6.039, "c": 11.353}, "sites": [["Na", "2a", 0, 0, 0], ["Li", "4d", 0, 0.5, 0.25], ["Cu", "2b", 0, 0, 0.5], ["Br", "8i", 0.2263, 0.2263, 0.3675]], "relaxed_in": "r²SCAN+rVV10", "starting_structure": "a calculated one from the Alexandria database"}, "values": {"host_band_gap_eV": 4.03, "stable_charges": [1, 0, -1], "transition_levels": [{"charges": "+1/0", "above_valence_band_eV": 1.13, "below_conduction_band_eV": 2.9}, {"charges": "0/-1", "above_valence_band_eV": 1.76, "below_conduction_band_eV": 2.27}]}, "ground_state": {"method": "r²SCAN+rVV10", "program": "our DFT code", "energy_above_hull_meV_per_atom": 66, "magnetic_order": "none"}, "notes_on_the_results": {"notes": ["VASP then ran HSE06 on three of the defect's structures and on the perfect cell, with the atoms held. Those are the states that were stable in r²SCAN or might become so, and the hybrid hasn't tested any other charge. The valence-band top is the perfect cell's highest level, moved by r²SCAN's step from its k-point to the true top, and the gap of 4.0 eV is HSE06's by our DFT code.", "As the Fermi level rises through the gap, the defect's charge goes from +1 to 0, then −1. (+1/0) lies 1.13 eV above the valence-band top and 2.90 eV below the conduction-band bottom. (0/−1) lies 1.76 eV above the valence-band top and 2.27 eV below the conduction-band bottom.", "Counting from the valence-band top, the study from r²SCAN+rVV10's energies, in the same gap, has (+1/0) at 0.99 eV; (0/−1) at 1.78 eV.", "At a charge of +1, it has 1 Br at 1.56 Å and 1 Cu at 1.72 Å. At a charge of 0, with one unpaired electron and 59% of the atoms' spin on one Cu, it has 1 Cu at 1.56 Å. At a charge of −1, it has 1 Cu at 1.51 Å, and one Cu atom has moved 1.3 Å towards it.", "At a charge of +1, HSE06 leaves a force of 0.9 eV/Å, net of any in the perfect cell, on an atom, so that state might gain up to some tenths of an eV by relaxing.", "At a charge of +1 at least one starting structure didn't settle, or rearranged the whole cell, and is left out.", "HSE06 often makes so wide a gap too narrow, by a few tenths of an eV or, in the widest, by over 2 eV, so levels may lie further from one edge or both than is given, and one just inside the true gap may be missed."]}, "run_times": {"this_property": ["Our DFT code, r²SCAN single point, 2 runs (8 atoms): 10 s (75 k-points) and 13 s (200 k-points) on 4 vCPUs (Intel Xeon).", "Our DFT code, r²SCAN single point with band energies, 3 runs (8 atoms): from 11 s (75 k-points, bands at 3 k-points) to 16 s (75 k-points, bands at 49 k-points) on 4 vCPUs (Intel Xeon), summing to 40 s.", "Our DFT code, HSE06 single point (8 atoms, 75 k-points): 33 s on 16 vCPUs (Intel Xeon).", "Our DFT code, r²SCAN DFPT Γ-point phonons, permittivity and Born charges with their ground state (8 atoms, 75 k-points, further k-points of its own for the field's response): 25 s on 16 vCPUs (Intel Xeon).", "pydefect, finite-size charge corrections, 14 runs: 2 s each on 4 vCPUs (Intel Xeon), summing to 28 s.", "Its runs, timed or not, include those on the perfect crystal, and the semilocal search for the defect's structures."]}}